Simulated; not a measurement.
{"formula": "Na3Ca2OsO6", "space_group": "C2/m", "property": "orbital make-up of the electronic states", "method": {"name": "r²SCAN, with Löwdin's projections of the states", "program": "our DFT code", "known_error": "In our tests on 61 crystals, our DFT code and VASP agreed within 0.05 eV on a centre and 1 point on a share nine times in ten, but another choice of orbitals often changes a share by 10 to 60% of itself, and typically moves a centre by 0.1 eV, or by 0.3 for an early metal's d and 0.7 for a metal's p."}, "notes": ["Our DFT code projects the states on free atoms' orbitals, made orthogonal by Löwdin's method, and our own script averages over energy, so counts and shares are approximate.", "A shell's centre is the mean energy of the middle 80% of its filled states, over all its element's atoms, and its marks are the means around their 10% and 90% points. Its count includes its share of the bonds, so a formally empty shell has one too.", "What a shell has below the lowest energy that is counted, as in the 2s bands of N, O and F, is left out, so its count can be short.", "Energies are from the valence-band top, and states are counted down to −12 eV. A shell may have gaps between its marks, so its centre is a mean and needn't be a level. Weight in a distant band can pull a mark far out, and the centre too.", "The shares of the highest filled and the lowest empty state are means over any states that are degenerate with them. Those within 0.3 eV can differ, since a flatter band nearby can outweigh that state.", "The rest of the states lies in shells that aren't named, such as most elements' outer s, or in no orbital, as between the atoms. Most metals' empty p shells aren't projected on, so their neighbours' counts and shares take in part of that weight.", "The empty d shell of Ca is projected on for the shares, and not for the counts.", "The d shell of Ca is wide enough to take in part of the neighbours' states, so its weight in the filled states can be too high.", "These states are calculated without spin–orbit coupling, which would split Os 5d.", "The remaining notes are on the crystal's structure and ground state.", "With spin–orbit coupling a gap in r²SCAN is usually too narrow, so it needn't be nearer the real one than the gap without.", "The magnetic orders were compared without spin–orbit coupling, which is strong on Os, and can change which is lowest.", "r²SCAN can choose the wrong magnetic order, or give one to a crystal that really has none."], "caution": "The crystal's structure or ground state is in some doubt; see the notes after the results.", "values": {"filled_shells": {"Os 5d": {"electrons_per_atom": 5.3, "centre_eV": -4.14, "lower_mark_eV": -5.8, "upper_mark_eV": -0.1}, "O 2p": {"electrons_per_atom": 5.2, "centre_eV": -3.06, "lower_mark_eV": -5.4, "upper_mark_eV": -1.6}}, "shares_within_0.3_eV_of_the_valence_band_top_percent": {"Os 5d": 47, "O 2p": 47, "Ca 3d": 2, "the rest": 4}, "shares_within_0.3_eV_of_the_conduction_band_bottom_percent": {"Os 5d": 65, "O 2p": 29, "Ca 3d": 2, "the rest": 4}, "shares_of_the_highest_filled_state_percent": {"O 2p": 51, "Os 5d": 45, "Ca 3d": 1, "the rest": 3}, "shares_of_the_lowest_empty_state_percent": {"Os 5d": 65, "O 2p": 25, "Ca 3d": 2, "the rest": 7}}, "structure": {"cell": {"a": 5.676, "b": 9.835, "c": 5.746, "beta": 109.42}, "sites": [["Na", "2a", 0, 0, 0], ["Na", "4g", 0, 0.3402, 0], ["Ca", "4h", 0, 0.1671, 0.5], ["Os", "2d", 0, 0.5, 0.5], ["O", "4i", 0.2779, 0, 0.7066], ["O", "8j", 0.2159, 0.3548, 0.7135]], "relaxed_in": "r²SCAN", "starting_structure": "a calculated one from the Alexandria database"}, "ground_state": {"method": "r²SCAN", "program": "our DFT code", "energy_above_hull_meV_per_atom": 0, "magnetic_order": "antiferromagnetic"}, "notes_on_the_results": {"notes": ["The remaining notes are on the crystal's structure and ground state.", "Without a U, the gap in r²SCAN of a compound with moments on an open d shell can be several times too narrow."]}, "run_times": {"this_property": ["Our DFT code, r²SCAN single point with density of states, 2 runs (24 atoms, 80 k-points, 640-point k-mesh for the density of states, spin-polarised): 2.0 to 2.6 min each on 16 vCPUs (Intel Xeon).", "Of these, the runs added for the analysis of the shells (methods run: r²SCAN) used 33 vCPU-minutes.", "Of these, the runs added for the analysis of the band edges (methods run: r²SCAN) used 42 vCPU-minutes.", "A calculation may also rest on runs that weren't added for it."]}}